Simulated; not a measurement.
{"formula": "SnS2", "space_group": "P-3m1", "property": "point defect", "of": {"defect": "Al on Sn's site"}, "method": {"name": "DD-RSH-CAM supercell at one k-point, with the atoms relaxed from where r²SCAN+rVV10 left them after a search in PBEsol, and corrected for its size, with r²SCAN+rVV10's changes of energy in a larger supercell of 108 atoms", "program": "VASP 6.6.1, with our DFT code for the band gap and the permittivities, and pydefect 0.10.1 for the correction", "known_error": "Four deep acceptors' levels were 0.4 to 1.2 eV deeper than measured; those tests had no larger supercell and no relaxation in the hybrid."}, "notes": ["Charges from +1 to −1 were calculated, in a supercell of 54 atoms whose images lie 11.0 Å apart. There, at one mean-value k-point, away from Γ, VASP relaxed ten defect structures with PBEsol, and then, with r²SCAN+rVV10, the best at each charge that the defect held. A relaxation stops, often at its first step in the second functional, once it is predicted to gain under 4 meV more in the first or 8 meV in the second, and that gain is counted. One that runs out of steps may have up to 50 meV left. The size correction (after Kumagai and Oba) uses a static permittivity of 5.6 to 17.0 by axis.", "This Al has no valence electron left to give once the defect's charge is −1, so at +1 the further holes are on the host's atoms, some of which may have formed a new bond. Only the nearest neighbours are listed, so longer bonds may be left out.", "The remaining notes are on the crystal's structure and ground state.", "The gap in r²SCAN+rVV10 is typically 20 to 30% too narrow, by our tests."], "caution": "Some of these results are doubtful; see the notes after them.", "structure": {"cell": {"a": 3.661, "c": 5.965}, "sites": [["Sn", "1a", 0, 0, 0], ["S", "2d", "1/3", "2/3", 0.2455]], "relaxed_in": "r²SCAN+rVV10", "starting_structure": "a calculated one from the Materials Project"}, "values": {"host_band_gap_eV": 2.79, "stable_charges": [1, -1], "transition_levels": [{"charges": "+1/-1", "above_valence_band_eV": 1.08, "below_conduction_band_eV": 1.72}]}, "ground_state": {"method": "r²SCAN+rVV10", "program": "our DFT code", "energy_above_hull_meV_per_atom": 0, "magnetic_order": "none"}, "notes_on_the_results": {"notes": ["VASP then relaxed the perfect cell and four of the defect's structures in DD-RSH-CAM, on the same lattice but without dispersion forces. The perfect cell's atoms moved by up to 0.03 Å, which gained 0.17 eV, and the defect's structures were given the same moves beforehand. The valence-band top is the perfect cell's highest level, moved by r²SCAN's step from its k-point to the true top. The gap of 2.79 eV is DD-RSH-CAM's by our DFT code on r²SCAN's structure, plus the 0.10 eV by which relaxing widened it at the cell's k-point. These values leave out spin–orbit coupling, which hardly changes the ground state's gap. DD-RSH-CAM's share of exact exchange falls from 100% at short range to 15% at long range, which is the inverse of the crystal's electronic permittivity, and is half way between at 0.4 Å.", "With r²SCAN+rVV10, VASP also relaxed the states that are stable or nearly so in a larger supercell, of 108 atoms whose images lie 14.0 Å apart, and corrected them likewise. That changed their energies by −0.10 eV at +1, +0.05 eV at 0 and −0.06 eV at −1. DD-RSH-CAM wasn't run in that cell, and its energies at those charges are given the same changes.", "As the Fermi level rises through the gap, the defect's charge goes from +1 to −1. (+1/−1) lies 1.08 eV above the valence-band top and 1.72 eV below the conduction-band bottom. It takes more than one electron at once (negative U), and there the charge 0 lies 0.38 eV higher.", "Counting from the valence-band top, the study from r²SCAN+rVV10's energies, in HSE06's gap of 2.3 eV, has (+1/−1) at 0.79 eV. That puts (+1/−1) 1.53 eV below HSE06's conduction-band bottom. Not all of that study's levels are settled.", "At a charge of −1, it has 6 S at 2.44 to 2.48 Å, where Sn had 6 S at 2.56 Å. At a charge of +1, it has 6 S at 2.35 to 2.49 Å, where Sn had 6 S at 2.56 Å, and 2 S atoms have moved 0.8 Å off their sites.", "The defect's own relaxation in DD-RSH-CAM gained 0.02 eV at +1, 0.01 eV at 0 and 0.00 eV at −1.", "The following capture's numbers are only for information, and aren't settled, since one of its two states isn't counted as stable. At a charge of 0 the defect can capture an electron from the conduction-band bottom, which frees 2.10 eV. The atoms then move, by 3.4 amu^½ Å in mass-weighted distance, and give 0.81 eV to phonons, so the emission peaks at 1.29 eV. Of that relaxation, 0.15 eV is the correction for the cell's size, mostly for the ions' polarisation beyond it. The motion and its forces are only those within the cell. By the forces that set off that motion, the phonons' mean energy is 31 meV, and so the Huang–Rhys factor is 26. That makes the band 0.38 eV wide at half its height in the cold, and 0.51 eV at 300 K. The two states' parabolas cross 0.51 eV up, which is the classical barrier to capture without light. Any error in DD-RSH-CAM's gap passes into these energies. This capture is at the level (0/−1), 0.69 eV above the valence-band top and 2.10 eV below the conduction-band bottom. That isn't among the levels above, since the state at a charge of 0 misses being stable by 0.38 eV where it comes nearest. In that state, with one unpaired electron and 87% of the atoms' spin on two S, it has 6 S at 2.37 to 2.52 Å, where Sn had 6 S at 2.56 Å."]}, "run_times": {"this_property": ["Our DFT code, r²SCAN DFPT permittivity and Born charges with their ground state (3 atoms, 243 k-points, 243-point k-mesh for the density and further k-points of its own for the field's response): 19 s on 4 vCPUs (Intel Xeon).", "Our DFT code, RPA@r²SCAN dielectric matrix at one q-point with its ground state (3 atoms, 9 k-points, 621 empty bands, 150 eV screening cutoff): 5 s on 4 vCPUs (AMD EPYC).", "Our DFT code, DD-RSH-CAM single point (3 atoms, 196 k-points): 10 s on 16 vCPUs (AMD EPYC).", "Our DFT code, DD-RSH-CAM's screened stand-in single point with band energies (3 atoms, 196 k-points, bands at 6 k-points): 34 s on 16 vCPUs (AMD EPYC).", "Our DFT code, r²SCAN single point, 2 runs (3 atoms): 4 s (196 k-points) and 5 s (700 k-points) on 4 vCPUs (AMD EPYC).", "Our DFT code, r²SCAN single point with band energies, 4 runs (3 atoms): from 3 s (196 k-points, bands at 32 k-points) to 4 s (288 k-points, bands at 4 k-points) on 4 vCPUs (AMD EPYC), summing to 15 s.", "Our DFT code, HSE06 single point with band energies (3 atoms, 196 k-points, bands at 6 k-points): 25 s on 16 vCPUs (AMD EPYC).", "Our DFT code, r²SCAN DFPT Γ-point phonons, permittivity and Born charges with their ground state (3 atoms, 243 k-points, 243-point k-mesh for the density and further k-points of its own for the field's response): 14 s on 4 vCPUs (AMD EPYC).", "pydefect, finite-size charge corrections, 21 runs: 2 to 3 s each on 4 vCPUs (AMD EPYC), summing to 51 s.", "Its runs, timed or not, include those on the perfect crystal, and the semilocal search for the defect's structures."]}}